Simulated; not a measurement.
{"formula": "C12H16Cl4CuN2", "space_group": "C2/c", "property": "relaxed structure and formation energy", "method": {"name": "r²SCAN+rVV10", "program": "dft", "known_error": "On molecular and organic crystals with hydrogen in our tests, none with a Hubbard U, it put 14 formation energies 0.1 eV per atom below their measured enthalpies, and made volumes 5% too small, on average. Its competing phases and elements may have used any of our builds. Put on one zero, their energies agreed within 0.13 meV per atom in nine of ten, but about one magnetic run in fifty ended in another state."}, "notes": ["The hull is built from a list of measured and predicted phases of these elements, in the same method. Most of those were relaxed by a learned potential and then loosely by DFT, which in a few left the potential's cell as it was.", "In our tests the cohesive energies of 22 transition metals missed by 0.4 eV per atom on average, and a compound carries its elements' errors in proportion.", "The formation energy leaves out zero-point energy, which matters with so much hydrogen, and in our tests those of compounds rich in N–H bonds lay 0.06 to 0.19 eV per atom below their measured enthalpies.", "The cohesive energy is relative to free atoms, and not to free molecules.", "An organic compound can lie far above the hull and still keep, since its bonds change only over high barriers.", "The groups are judged by their atoms' distances, and leave out bonds to metals.", "A label such as H1 counts that element's sites, in the structure's order.", "The formation energy is relative to N₂ molecules, H₂ molecules, fcc Cu, graphite and Cl₂ molecules.", "Our list of phases has no other structure of this formula, so none was compared.", "r²SCAN binds monovalent Cu in halides too weakly against divalent Cu and the metal, by 0.3 to 0.5 eV for each Cu atom in our tests against measurement. So it makes the real CuCl, CuBr and CuI unstable, and halides with less Cu too stable.", "Without a U, the gap in r²SCAN+rVV10 of a compound with moments on an open d shell can be several times too narrow.", "r²SCAN+rVV10 can choose the wrong magnetic order, or give one to a crystal that really has none."], "caution": "Some of these results are doubtful; see the notes after them.", "values": {"formation_energy_eV_per_atom": -0.246, "energy_above_hull_meV_per_atom": 139, "cohesive_energy_eV_per_atom": 4.5, "band_gap_eV": 1.16, "gap_is_direct": true, "least_direct_gap_eV": 1.16, "density_g_per_cm3": 1.69, "volume_Å3_per_atom": 11.03, "magnetic_order": "antiferromagnetic", "kind_of_order_is_decided_in_this_method": false, "net_moment_μB_per_formula_unit": 0.0, "covalent_groups_of_non_metals_per_formula_unit": {"C6H8N": 2}, "dimensions_of_bonding": 0, "is_polar": false, "nearest_neighbours_Å": {"N–H": 1.03, "H–C": 1.08, "N–C": 1.34, "Cu–Cl": 2.24}, "neighbours": {"N": "1 H at 1.03 Å and 2 C at 1.34 and 1.35 Å (C–N–C 124°)", "H1, H2, H3, H4, H5, H7 and H8": "1 C at 1.08 to 1.10 Å", "H6": "1 N at 1.03 Å, facing 1 Cl at 2.30 Å (N–H···Cl 147°)", "Cu": "4 Cl at 2.24 Å [CuCl₄, with angles of 99, 128 and 138°]", "C1": "3 H (2 at 1.09 and 1 at 1.10 Å) and 1 C at 1.48 Å", "C2": "1 N at 1.35 Å and 2 C at 1.39 and 1.48 Å", "C3, C4 and C5": "1 H at 1.08 Å and 2 C at 1.37 to 1.39 Å (C–C–C 118 to 120°)", "C6": "1 H at 1.08 Å, 1 N at 1.34 Å and 1 C at 1.37 Å (N–C–C 120°)", "Cl1 and Cl2": "1 Cu at 2.24 Å"}, "lowest_mixture_of_other_formulas": [{"formula": "NH4Cl", "space_group": "P-43m", "share_of_atoms": 0.343, "formation_energy_eV_per_atom": -0.706, "structure_is_from": "the Materials Project"}, {"formula": "CH4", "space_group": "I-43m", "share_of_atoms": 0.286, "formation_energy_eV_per_atom": -0.258, "structure_is_from": "the Materials Project"}, {"formula": "C", "share_of_atoms": 0.286}, {"formula": "CuCl2", "space_group": "C2/m", "share_of_atoms": 0.086, "formation_energy_eV_per_atom": -0.804, "structure_is_from": "the Materials Project"}], "energy_above_that_mixture_meV_per_atom": 139}, "structure": {"cell": {"a": 17.907, "b": 8.324, "c": 12.635, "beta": 124.93}, "sites": [["N", "8f", 0.1821, 0.0189, 0.0451], ["H", "8f", 0.0296, 0.2362, 0.9803], ["H", "8f", 0.0306, 0.1344, 0.8581], ["H", "8f", 0.064, 0.3413, 0.8938], ["H", "8f", 0.1004, 0.491, 0.7049], ["H", "8f", 0.1318, 0.1938, 0.7201], ["H", "8f", 0.1332, 0.0629, 0.4839], ["H", "8f", 0.2154, 0.4091, 0.1087], ["H", "8f", 0.2278, 0.3292, 0.3684], ["Cu", "4e", 0, 0.2289, 0.25], ["C", "8f", 0.0658, 0.2244, 0.9341], ["C", "8f", 0.161, 0.1761, 0.0332], ["C", "8f", 0.1665, 0.4413, 0.7782], ["C", "8f", 0.1845, 0.2773, 0.7869], ["C", "8f", 0.2299, 0.2815, 0.118], ["C", "8f", 0.2354, 0.4579, 0.366], ["Cl", "8f", 0.0849, 0.325, 0.452], ["Cl", "8f", 0.1109, 0.1112, 0.2457]], "relaxed_in": "r²SCAN+rVV10", "before_relaxation": {"source": "a measured one from the Crystallography Open Database", "space_group": "C2/c", "cell": {"a": 18.285, "b": 8.368, "c": 12.837, "beta": 124.66}, "sites": [["N", "8f", 0.185, 0.0129, 0.0498], ["H", "8f", 0.0364, 0.2143, 0.9794], ["H", "8f", 0.0439, 0.1432, 0.8702], ["H", "8f", 0.0691, 0.326, 0.9123], ["H", "8f", 0.1092, 0.4874, 0.7163], ["H", "8f", 0.1389, 0.2116, 0.7301], ["H", "8f", 0.1427, 0.0543, 0.4975], ["H", "8f", 0.2205, 0.3863, 0.1145], ["H", "8f", 0.2229, 0.3419, 0.3626], ["Cu", "4e", 0, 0.2226, 0.25], ["C", "8f", 0.0704, 0.2174, 0.9419], ["C", "8f", 0.1643, 0.1697, 0.0389], ["C", "8f", 0.1665, 0.4467, 0.7792], ["C", "8f", 0.1845, 0.2835, 0.7876], ["C", "8f", 0.2318, 0.2747, 0.121], ["C", "8f", 0.2337, 0.4532, 0.3643], ["Cl", "8f", 0.081, 0.3203, 0.4484], ["Cl", "8f", 0.1105, 0.1059, 0.2491]]}}, "measured": ["Measured at 120 K: a = 18.285 Å, b = 8.368 Å, c = 12.837 Å and β = 124.66° (Mehmood et al., Acta Crystallographica E, 2021; COD 2243858). The relaxed volume is 4.4% smaller. In the measured cell, the relaxed fractional coordinates put every atom but H within 0.11 Å of its measured place, and every H within 0.24 Å. A measured place of H is often rough, above all where it was found with X-rays, which hardly see H and put it too near the atom that it is bonded to."], "notes_on_the_results": {"notes": ["DFT reaches this structure both by itself and after a learned potential has taken the relaxation's first steps. No distortion of lower symmetry was looked for, except any that an order of spins or orbitals brings, so the crystal may be unstable against one.", "The strongest bonds, judged by their lengths, form separate C₆H₈N and CuCl₄ groups, and the shortest contact between those is H–H at 2.29 Å. That joins two of one kind of part, and not parts of different kinds. Between atoms other than H it is N–Cl at 3.20 Å.", "The magnetic order is undecided, since the lowest states are too close to rank with confidence. The spins lie 7.4 Å or more apart and hardly couple, so they would be paramagnetic at all but the lowest temperatures.", "The gap depends on the order: in r²SCAN+rVV10 and on the same k-points, another state, with a net moment of 1.0 μB per formula unit, has a gap that is 0.05 eV narrower.", "The band gap is direct, at the zone-boundary point k = (1, 0, 0). The conduction bands are as low at the zone-boundary point k = (0.5, 0.5, −0.5), to within 0.01 eV. Here k is in the reciprocal axes of the conventional cell."]}, "run_times": {"relaxation_and_ground_state": ["The learned potential PET-MAD, first guess at the structure, which DFT may not use (70 atoms): 56 s on 4 vCPUs (AMD EPYC).", "r²SCAN+rVV10 single point, 14 runs: from 11 s (70 atoms, 12 k-points, light settings) to 82 s (140 atoms, 8 k-points, spin-polarised, light settings) on 16 vCPUs, summing to 8.5 min.", "r²SCAN+rVV10 relaxation, 4 runs (70 atoms, spin-polarised): from 40 s (16 k-points, 11 steps) to 3.1 min (60 k-points, 2 steps) on 16 vCPUs, summing to 6.1 min.", "r²SCAN+rVV10 single point with band energies, 2 runs (70 atoms, 60 k-points, spin-polarised): 2.5 min (bands at 20 k-points) and 4.1 min (bands at 53 k-points) on 16 vCPUs (Intel Xeon).", "Together these used 5.7 vCPU-hours."]}}